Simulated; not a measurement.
{"material": "amorphous Si₇₅Al₂₅ oxynitride with 47% N", "nominal_atomic_percent": {"Al": 9.93, "N": 28.34, "O": 31.95, "Si": 29.78}, "how_its_cells_were_made": "The learned potential PET-MAD-S 1.6 cooled 6 melts of about 98 atoms (starting temperature 3800 to 4300 K) at 84 to 95 K/ps, with its pressure corrected to DFT's, to 45% of their starting temperature, and then to 300 K in a few ps. VASP, in r²SCAN+rVV10 without spin, then relaxed each glass's atoms and volume at 0 K. Springs kept the hot anions from pairing. So fast a quench leaves more disorder than a real glass has, and the composition may really crystallise or unmix.", "cells": 6, "density": {"method": "The volume that VASP's r²SCAN+rVV10 gave after the learned potential's quench.", "known_error": "It was 4% from the measured density (root mean square) in 45 oxide glasses and dense films.", "g_per_cm3": 2.83}, "thermal_conductivity": {"method": "Calculated by the harmonic theory of Allen and Feldman, in r²SCAN+rVV10 without spin, by our plane-wave PAW DFT code. That relaxed each cell's atoms again at its volume, to 0.003 eV/Å, and found its force constants by perturbation theory, at 500 eV and Γ. They were interpolated to 4×4×4 wavevectors, with the long-ranged forces of the Born charges. A mode's diffusivity sums its couplings to the others by the heat flux, and we gave that sum's delta function a Gaussian's standard deviation of 1.6 to 1.8 meV, which is four spacings of the lower half of the modes. The modes have Bose–Einstein statistics, and the structure is frozen at every temperature. Anharmonicity, the long free paths of sound waves, any electrons' heat and a film's interfaces are left out.", "known_error": "It usually reads low, and it failed its check on films. For about 55 bulk oxide glasses at room temperature, it gave a median 0.8 of the measured value, and 0.65 to 1.1 for eight in ten. About a quarter of those were measured as diffusivities, which we multiplied by our own heat capacities. For 19 oxide and nitride films the median was 0.8 too, but that range was 0.5 to 1.6, and it predicted the changes between one laboratory's films no better than assuming none. In–Zn and In–Ga–Zn oxides read 0.45 to 0.75, and no oxide of Hf or Zr could be checked. Other temperatures are nearly unchecked, and the cold values can be much lower still, as Si₃N₄'s was at 100 K.", "numerical_tests": "In tests on three to fourteen oxide cells each, other k-points, a higher cutoff or HSE06 moved the value at 300 K by under 2%. Twice the atoms moved Al₂O₃'s by 2%, and SiO₂'s by −1 ± 8%. VASP's force constants, with our own sum, agreed within 3% in two cells.", "cautions": ["Some of these results are doubtful; see the notes after them."], "at_300_k_w_per_m_k": 1.22, "its_standard_error_over_the_cells": 0.02, "by_cell_at_300_k_w_per_m_k": {"1": 1.23, "2": 1.17, "3": 1.21, "4": 1.24, "5": 1.16, "6": 1.28}, "thermal_diffusivity_at_300_k_mm2_per_s": 0.594, "by_temperature_w_per_m_k": {"100 K": 0.48, "150 K": 0.749, "200 K": 0.951, "250 K": 1.1, "300 K": 1.22, "400 K": 1.37, "500 K": 1.46, "600 K": 1.52}, "notes_on_the_results": {"cautions": ["In cells 1, 3, 4, 5 and 6, halving or doubling the Gaussian changes the value at 100 K by 10 to 14%."]}}, "minimum_thermal_conductivity": {"method": "Cahill and Pohl's formula, for comparison, with the speeds of sound from Voigt's averages of VASP's r²SCAN+rVV10 elastic constants. For those a learned potential proposed how the ions follow a strain.", "known_error": "For about 75 oxides and nitrides, the value at 300 K was a median 1.0 times the measured one, and 0.7 to 1.6 for eight in ten. Such cells' Young's moduli average about a fifth under the measured ones, so the speeds are probably a tenth low.", "longitudinal_and_transverse_speeds_km_per_s": [8.57, 4.87], "at_300_k_w_per_m_k": 1.4, "at_high_temperature_w_per_m_k": 2.0}, "thermodynamics": {"method": "Our harmonic sums over the same r²SCAN+rVV10 modes of our DFT code, at constant volume.", "known_error": "They weren't checked against measurements. They leave out anharmonicity, expansion, the glass transition and the configurational entropy.", "heat_capacity_j_per_g_k": {"100 K": 0.204, "150 K": 0.362, "200 K": 0.502, "250 K": 0.622, "300 K": 0.723, "400 K": 0.873, "500 K": 0.972, "600 K": 1.04}, "vibrational_entropy_at_300_k_j_per_k_and_mole_of_atoms": 11.8, "zero_point_energy_mev_per_atom": 105.0}, "vibrations": {"method": "Our sums over the same harmonic r²SCAN+rVV10 modes and Allen–Feldman diffusivities of our DFT code, with the cells pooled. A participation ratio is 1 where all atoms share a mode's energy equally.", "known_error": "They weren't checked against measurements. In four cells of various glasses, VASP's wavenumbers agreed within about 5 cm⁻¹ (root mean square). So small a cell describes the lowest band poorly, and overstates a localised mode's participation ratio.", "columns": ["per cent of the modes", "their mean diffusivity in mm²/s", "per cent of the conductivity at 300 K", "their mean participation ratio at Γ", "per cent of the infrared intensity at Γ, by the Born charges of every cell"], "by_wavenumber_per_cm": {"0 to 100": [1.8, 1.647, 8.6, 0.27, 0.1], "100 to 200": [9.9, 0.828, 22.5, 0.45, 0.7], "200 to 300": [12.8, 0.699, 22.9, 0.47, 2.0], "300 to 400": [13.5, 0.616, 19.2, 0.48, 4.3], "400 to 500": [11.6, 0.494, 11.5, 0.47, 7.8], "500 to 600": [8.3, 0.433, 6.0, 0.4, 5.6], "600 to 700": [8.2, 0.354, 4.0, 0.36, 7.5], "700 to 800": [7.8, 0.231, 2.0, 0.29, 12.1], "800 to 900": [7.2, 0.198, 1.2, 0.21, 18.3], "900 to 1000": [6.6, 0.21, 0.9, 0.16, 18.3], "1000 to 1100": [6.9, 0.236, 0.8, 0.18, 14.4], "1100 to 1200": [4.3, 0.262, 0.4, 0.13, 7.4], "1200 to 1300": [1.0, 0.118, 0.0, 0.05, 1.2], "1300 to 1400": [0.1, 0.026, 0.0, 0.02, 0.2]}}, "dielectric_response": {"method": "Perturbation theory in r²SCAN+rVV10 by our DFT code, on a shifted 2×2×2 mesh, with the ions' part from the harmonic modes at Γ. One soft mode can dominate that part in a cell, so these are medians over every cell.", "known_error": "These weren't themselves checked against measurements. In 356 oxide cells both constants were a median 2% above those of a method in VASP, whose static constant erred by about 25% against measured oxides. That one was 1.6 to 1.8 times too high for five of nine films with much La or Zr, and only 0.4 to 0.6 of the four highest measured constants, those of Nb₂O₅, SrTa₂O₆, LaLuO₃ and a bismuth borate.", "electronic_dielectric_constant": 3.18, "static_dielectric_constant": 7.1, "mean_born_charges_e": {"Al": 2.74, "N": -2.23, "O": -1.9, "Si": 3.23}}, "run_times": ["r²SCAN+rVV10 relaxation, perturbation theory with a field and Allen–Feldman sums in our DFT code, 6 runs (96 to 101 atoms): 333 to 451 s each on 16 vCPUs (AMD EPYC)."]}